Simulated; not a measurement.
{"formula": "HfP", "space_group": "P6_3/mmc", "property": "surface energy and work function", "of": {"face": "(1 0 -1 0)", "termination": "P (out of Hf2P), with 2 Hf (out of Hf2P) at 1.06 Å and 2 P at 2.12 Å beneath it as cut"}, "method": {"name": "r²SCAN on a slab", "program": "dft", "known_error": "In our r²SCAN tests, work functions were 0.2 eV too low on average and up to 0.7 (37 faces of 16 crystals), and five elements' mean surface energies within 21% of measurement; compounds' are untested."}, "notes": ["The surface stress is rough: in our test on one face of a metal, it went from 0.8 to 1.9 N/m with the mesh and the thickness.", "The cut isn't flat, but goes round some atoms.", "The cut breaks 26.5 Hf–Hf (3.57 to 3.67 Å) and 17.7 Hf–P (2.56 to 2.68 Å) bonds per nm², for the two new faces together.", "The slab is bare and stoichiometric. A learned potential (PET-OMat) chose its cut and starting positions, from which r²SCAN relaxed it. A reconstruction may have been missed, and no other thickness was tried.", "The values leave out spin–orbit coupling."], "values": {"surface_energy_J_per_m2": 1.45, "work_function_eV": 4.06, "tensile_surface_stress_averaged_over_directions_N_per_m": 0.9, "outer_atoms_move_out_from_slab_middle_A": {"P": -0.17}}, "structure": {"cell": {"a": 3.665, "c": 12.348}, "sites": [["Hf", "4f", "1/3", "2/3", 0.6163], ["P", "2a", 0, 0, 0], ["P", "2c", "1/3", "2/3", 0.25]], "relaxed_in": "r²SCAN", "starting_structure": "a calculated one from the Materials Project", "slab": {"atoms": 32, "thickness_A": 12.7, "surface_cell": {"a": 3.67, "b": 12.35, "gamma": 90.0}}}, "ground_state": {"method": "r²SCAN", "program": "dft", "energy_above_hull_meV_per_atom": 0, "magnetic_order": "none"}, "run_times": {"this_property": ["The learned potential PET-OMat, first guess at the structure, which DFT may not use (8 atoms): 8 s on 4 vCPUs (AMD EPYC).", "The learned potential PET-OMat, screening and relaxations of candidate slabs, 3 runs (at most 112 atoms): from 19 s (1 face) to 2.5 min (13 faces) on 16 vCPUs, summing to 3.5 min.", "r²SCAN relaxation in a fixed cell, 4 runs (cell with vacuum): from 33 s (16 atoms, 60 k-points, 5 steps) to 2.7 min (32 atoms, 30 k-points, 7 steps) on 16 vCPUs (AMD EPYC), summing to 6.3 min.", "r²SCAN single point, 6 runs: from 29 s (16 atoms, 810 k-points) to 2.5 min (64 atoms, 40 k-points, cell with vacuum) on 16 vCPUs (AMD EPYC), summing to 7.6 min.", "r²SCAN single point, 2 runs (8 atoms): 75 s (1,575 k-points) and 2.2 min (1,650 k-points) on 4 vCPUs (AMD EPYC).", "Together these used 4.9 vCPU-hours.", "These runs were for 4 cuts of its faces together."]}}